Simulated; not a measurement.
{"formula": "CaSnTe2", "space_group": "P4/mmm", "property": "relaxed structure and formation energy", "method": {"name": "r²SCAN+rVV10", "program": "our DFT code", "known_error": "On compounds with a large volume per atom in our tests, it missed measured formation enthalpies by 0.06 eV per atom and volumes by 1.7% on average. Its competing phases and elements may have used any of our builds. Put on one zero, their energies agreed within 0.13 meV per atom in nine of ten, but about one magnetic run in fifty ended in another state."}, "notes": ["The values with spin–orbit coupling rest on a further run, with no atom moved. All the others leave it out. In our tests on six compounds, our DFT code and VASP differed by 0.01 eV per atom on average in the coupling's effect on the formation energy.", "The hull is built from a list of measured and predicted phases of these elements, in the same method. Most of those were relaxed by a learned potential and then loosely by DFT, which in a few left the potential's cell as it was.", "A label such as Te1 counts that element's sites, in the structure's order.", "The formation energy is relative to fcc Ca, grey Sn and trigonal Te.", "Our list of phases has no other structure of this formula, so none was compared.", "Its two gaps alone don't show whether spin–orbit coupling has inverted the bands.", "With spin–orbit coupling a gap in r²SCAN+rVV10 is usually too narrow, unless the bands are inverted, so it needn't be nearer the real one than the gap without."], "caution": "Some of these results are doubtful; see the notes after them.", "structure": {"cell": {"a": 4.489, "c": 6.36}, "sites": [["Ca", "1a", 0, 0, 0], ["Sn", "1d", 0.5, 0.5, 0.5], ["Te", "1b", 0, 0, 0.5], ["Te", "1c", 0.5, 0.5, 0]], "relaxed_in": "r²SCAN+rVV10", "before_relaxation": {"source": "a calculated one from the Alexandria database", "space_group": "P4/mmm", "cell": {"a": 4.532, "c": 6.398}, "sites": [["Ca", "1a", 0, 0, 0], ["Sn", "1d", 0.5, 0.5, 0.5], ["Te", "1b", 0, 0, 0.5], ["Te", "1c", 0.5, 0.5, 0]]}}, "values": {"formation_energy_eV_per_atom": -1.094, "energy_above_hull_meV_per_atom": 11, "cohesive_energy_eV_per_atom": 3.77, "band_gap_eV": 0.38, "gap_is_direct": true, "least_direct_gap_eV": 0.38, "density_g_per_cm3": 5.36, "volume_Å3_per_atom": 32.04, "magnetic_order": "none", "formation_energy_with_spin_orbit_eV_per_atom": -1.083, "band_gap_with_spin_orbit_eV": 0.12, "least_direct_gap_with_spin_orbit_eV": 0.12, "dimensions_of_bonding": 3, "is_polar": false, "nearest_neighbours_Å": {"Ca–Te": 3.17, "Sn–Te": 3.17}, "neighbours": {"Ca": "6 Te (4 at 3.17 and 2 at 3.18 Å) [CaTe₆ octahedron]", "Sn": "6 Te (4 at 3.17 and 2 at 3.18 Å) [SnTe₆ octahedron]", "Te1": "4 Sn at 3.17 Å and 2 Ca at 3.18 Å", "Te2": "4 Ca at 3.17 Å and 2 Sn at 3.18 Å"}, "lowest_mixture_of_other_formulas": [{"formula": "CaTe", "space_group": "Fm-3m", "share_of_atoms": 0.5, "formation_energy_eV_per_atom": -1.927, "structure_is_from": "the Materials Project"}, {"formula": "SnTe", "space_group": "Fm-3m", "share_of_atoms": 0.5, "formation_energy_eV_per_atom": -0.283, "structure_is_from": "the Materials Project"}], "energy_above_that_mixture_meV_per_atom": 11}, "notes_on_the_results": {"notes": ["A learned potential took the relaxation's first steps, and DFT finished it. Its relaxation looked for no distortion of lower symmetry, except any that an order of spins or orbitals brings. A separate calculation of its harmonic phonons, in the same method, gave an imaginary mode. That may mean that the crystal would distort at 0 K. These values are for the structure as given.", "With a gap as narrow as this crystal's, r²SCAN+rVV10 can put the wrong valley lowest, as it does in Ge.", "Through its 6 Te, Ca shares edges with 4 Ca and 8 Sn, and corners with 6 Ca (Ca–Te–Ca 180°). Through its 6 Te, Sn shares edges with 8 Ca and 4 Sn, and corners with 6 Sn (Sn–Te–Sn 180°).", "The relaxed crystal is itself among the listed phases, one from Alexandria.", "No moments survive from a start with parallel spins.", "The band gap is direct, at R.", "In r²SCAN+rVV10, a gap as narrow as this crystal's is often half the real one, or less."]}, "run_times": {"relaxation_and_ground_state": ["The learned potential PET-MAD, first guess at the structure, which DFT may not use (4 atoms): 16 s on 4 vCPUs (AMD EPYC).", "Our DFT code, r²SCAN+rVV10 single point, 3 runs (4 atoms): from 6 s (96 k-points) to 8 s (294 k-points) on 4 vCPUs (AMD EPYC), summing to 21 s.", "Our DFT code, r²SCAN+rVV10 relaxation (4 atoms, 150 k-points, 4 steps): 7 s on 4 vCPUs (AMD EPYC).", "Our DFT code, r²SCAN+rVV10 single point with band energies, 3 runs (4 atoms, 245 k-points): from 5 s to 14 s (both of those: bands at 4 k-points) on 4 vCPUs, summing to 28 s.", "Our DFT code, r²SCAN+rVV10+SOC single point with band energies (4 atoms, 96 k-points, bands at 10 k-points): 12 s on 4 vCPUs (AMD EPYC).", "Our DFT code, r²SCAN+rVV10+SOC single point with band energies (4 atoms, 96 k-points, with a search for the band edges over many further k-points): 8 s on 16 vCPUs (AMD EPYC).", "Together these used 7.7 vCPU-minutes."]}}